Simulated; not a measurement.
{"formula": "C7H14ClNO2", "space_group": "P2_1/m", "property": "electric field gradients and quadrupole couplings", "method": {"name": "r²SCAN+rVV10", "program": "dft", "known_error": "In our tests on 74 crystals, 83 quadrupole couplings of various elements lay typically 10% from the measured ones, and within 25% four times in five, though small ones can be far off."}, "notes": ["The gradients are for atoms at rest. Vzz is the tensor's principal value of largest size. A coupling is the size of eQVzz/h, for the isotope's tabulated quadrupole moment Q (Stone, IAEA, INDC(NDS)-0833, 2021). A site's number counts its element's sites in the structure's order.", "Our tests had no ²H, and no ¹⁴N in a molecule. Where water or a CH₃, NH₃ or NH₄ group turns, a measured coupling is an average, and can be far smaller.", "The remaining notes are on the crystal's structure and ground state.", "In a crystal of molecules, the gap in r²SCAN+rVV10 was typically 35 to 45% narrower than by G₀W₀ in our tests."], "caution": "Some of these results are doubtful; see the notes after them.", "values": {"sites": {"C1": {"Vzz_1e21_V_per_m2": -0.46, "asymmetry": 0.2}, "C2": {"Vzz_1e21_V_per_m2": 3.67, "asymmetry": 0.82}, "C3": {"Vzz_1e21_V_per_m2": 3.84, "asymmetry": 0.22}, "C4": {"Vzz_1e21_V_per_m2": 0.62, "asymmetry": 0.95}, "C5": {"Vzz_1e21_V_per_m2": 1.35, "asymmetry": 0.47}, "H1": {"Vzz_1e21_V_per_m2": 2.61, "asymmetry": 0.01, "isotope": "2H", "quadrupole_coupling_size_MHz": 0.181, "highest_NQR_line_MHz": 0.136}, "H2": {"Vzz_1e21_V_per_m2": 2.75, "asymmetry": 0.01, "isotope": "2H", "quadrupole_coupling_size_MHz": 0.19, "highest_NQR_line_MHz": 0.143}, "H3": {"Vzz_1e21_V_per_m2": 2.73, "asymmetry": 0.01, "isotope": "2H", "quadrupole_coupling_size_MHz": 0.189, "highest_NQR_line_MHz": 0.142}, "H4": {"Vzz_1e21_V_per_m2": 2.88, "asymmetry": 0.11, "isotope": "2H", "quadrupole_coupling_size_MHz": 0.199, "highest_NQR_line_MHz": 0.155}, "H5": {"Vzz_1e21_V_per_m2": 2.78, "asymmetry": 0.01, "isotope": "2H", "quadrupole_coupling_size_MHz": 0.192, "highest_NQR_line_MHz": 0.145}, "H6": {"Vzz_1e21_V_per_m2": 2.78, "asymmetry": 0.02, "isotope": "2H", "quadrupole_coupling_size_MHz": 0.192, "highest_NQR_line_MHz": 0.145}, "H7": {"Vzz_1e21_V_per_m2": 2.67, "asymmetry": 0.02, "isotope": "2H", "quadrupole_coupling_size_MHz": 0.185, "highest_NQR_line_MHz": 0.139}, "H8": {"Vzz_1e21_V_per_m2": 2.71, "asymmetry": 0.05, "isotope": "2H", "quadrupole_coupling_size_MHz": 0.187, "highest_NQR_line_MHz": 0.143}, "H9": {"Vzz_1e21_V_per_m2": 2.91, "asymmetry": 0.05, "isotope": "2H", "quadrupole_coupling_size_MHz": 0.201, "highest_NQR_line_MHz": 0.153}, "O1": {"Vzz_1e21_V_per_m2": -14.6, "asymmetry": 0.02, "isotope": "17O", "quadrupole_coupling_size_MHz": 9.05, "highest_NQR_line_MHz": 2.72}, "O2": {"Vzz_1e21_V_per_m2": 13.0, "asymmetry": 0.31, "isotope": "17O", "quadrupole_coupling_size_MHz": 8.06, "highest_NQR_line_MHz": 2.37}, "N": {"Vzz_1e21_V_per_m2": 1.53, "asymmetry": 0.45, "isotope": "14N", "quadrupole_coupling_size_MHz": 0.758, "highest_NQR_line_MHz": 0.653}, "Cl": {"Vzz_1e21_V_per_m2": -3.82, "asymmetry": 0.69, "Vzz_axis": "at 78° to the line to its nearest atom, an H", "isotope": "35Cl", "quadrupole_coupling_size_MHz": 7.56, "highest_NQR_line_MHz": 4.07}}}, "structure": {"cell": {"a": 7.083, "b": 6.286, "c": 9.316, "beta": 95.53}, "sites": [["C", "2e", 0.0688, 0.25, 0.171], ["C", "2e", 0.6205, 0.25, 0.4567], ["C", "2e", 0.7173, 0.25, 0.3175], ["C", "4f", 0.0532, 0.5507, 0.8263], ["C", "4f", 0.1631, 0.5487, 0.6935], ["H", "2e", 0.1725, 0.25, 0.2665], ["H", "2e", 0.1473, 0.25, 0.0755], ["H", "2e", 0.6096, 0.25, 0.096], ["H", "2e", 0.6797, 0.25, 0.6611], ["H", "4f", 0.0357, 0.591, 0.1746], ["H", "4f", 0.063, 0.5435, 0.5969], ["H", "4f", 0.1505, 0.5421, 0.9251], ["H", "4f", 0.2549, 0.0904, 0.6912], ["H", "4f", 0.4775, 0.1156, 0.2011], ["O", "2e", 0.4494, 0.25, 0.4593], ["O", "2e", 0.7459, 0.25, 0.5712], ["N", "2e", 0.5601, 0.25, 0.197], ["Cl", "2e", 0.5815, 0.25, 0.8569]], "relaxed_in": "r²SCAN+rVV10", "starting_structure": "a measured one from the Crystallography Open Database"}, "ground_state": {"method": "r²SCAN+rVV10", "program": "dft", "energy_above_hull_meV_per_atom": 93, "magnetic_order": "none"}, "notes_on_the_results": {"notes": ["By Löwdin's projections, Cl's p orbital along the axis of Vzz holds 1.94 electrons, and the two across it 1.87 each on average. These counts move charge from anions to cations, so they compare only between sites with like neighbours, and to about 0.03 electron. In our tests an imbalance of under 0.2 electron followed the gradient poorly.", "Where the asymmetry is near 1, Vzz's sign and axis say little.", "The remaining notes are on the crystal's structure and ground state.", "Its volume ends 6% smaller than in the measured structure from which it began. The calculation leaves out thermal and zero-point expansion."]}, "run_times": {"this_property": ["r²SCAN+rVV10 single point with electric field gradients (50 atoms, 96 k-points): 12 s on 16 vCPUs (AMD EPYC).", "r²SCAN+rVV10 single point (50 atoms, 96 k-points): 21 s on 16 vCPUs (AMD EPYC).", "Together these used 8.8 vCPU-minutes."]}}